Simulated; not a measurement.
{"formula": "Li2SiO3", "space_group": "Cmc2_1", "property": "relaxed structure and ground state", "method": {"name": "vdW-DF2", "program": "VASP 6.6.1", "in_general": "The crystal is relaxed with density functional theory in VASP, a plane-wave PAW code, using vdW-DF2, a nonlocal van der Waals functional, with spin. DFT starts from a learned potential's guess (PET-MAD or PET-OMat) where that lies near the starting structure, and from the starting structure too where the guess goes far. A few collinear magnetic orders are tried wherever a moment survives, and the relaxation keeps the starting symmetry unless such an order lowers it. All this is at 0 K, for perfectly ordered crystals, without zero-point energy, spin–orbit coupling or a Hubbard U. VASP gives the energies, forces and stresses, and our own optimiser moves the atoms and the cell, with the stress corrected for the finite cutoff."}, "values": {"volume_Å3_per_atom": 10.24, "density_g_per_cm3": 2.43, "formation_energy_eV_per_atom": -2.788, "band_gap_eV": 5.17, "least_direct_gap_eV": 5.44, "magnetic_order": "none"}, "structure": {"cell": {"a": 9.459, "b": 5.437, "c": 4.778}, "sites": [["Li", "8b", 0.175, 0.1549, 0], ["Si", "4a", 0, 0.3274, 0.4898], ["O", "4a", 0, 0.3849, 0.8417], ["O", "8b", 0.1454, 0.1895, 0.407]], "relaxed_in": "vdW-DF2", "starting_structure": "a measured one from the Crystallography Open Database", "before_relaxation": {"space_group": "Cmc2_1", "cell": {"a": 9.394, "b": 5.404, "c": 4.649}, "sites": [["Li", "8b", 0.1737, 0.1551, 0], ["Si", "4a", 0, 0.3297, 0.4936], ["O", "4a", 0, 0.3857, 0.8485], ["O", "8b", 0.1446, 0.1923, 0.4132]]}}, "measured": ["Measured at 298 K: a = 9.394 Å, b = 5.404 Å and c = 4.649 Å (Arima et al., Journal of the Ceramic Society of Japan, 2023; COD 1572506). The relaxed volume is 4.1% larger. In the measured cell, the relaxed fractional coordinates put every atom within 0.03 Å of its measured place."], "notes_on_the_results": {"notes": ["Relaxed Li₂SiO₃: space group Cmc2_1, 12 atoms in the primitive cell, 10.24 Å³ per atom, 2.43 g/cm³", "Neighbours: Li has 4 O at 1.94 to 2.21 Å [LiO₄ tetrahedron, uneven bonds, angles 100 to 119°]. Si has 4 O (2 at 1.62, 1 at 1.71 and 1 at 1.72 Å) [SiO₄ tetrahedron, angles 104 to 117°]. O1 has 2 Si at 1.71 and 1.72 Å (125° apart) and 2 Li at 2.21 Å. O2 has 1 Si at 1.62 Å and 3 Li (1 at 1.94, 1 at 1.95 and 1 at 1.97 Å). The shortest Li–Li distance is 2.92 Å, Li–Si 3.02 Å and Si–Si 3.04 Å.", "Formation energy: −2.788 eV per atom, from bcc Li (space group Im-3m), Si (space group Fd-3m) and O₂ molecules.", "Magnetism: no moments survive from a start with parallel spins.", "Band gap (vdW-DF2): 5.17 eV, indirect, from the zone-boundary point k = (0, 0, 0.5) to Γ. The least direct gap is 5.44 eV, at Γ. Here k is in the reciprocal axes of the conventional cell."]}, "run_times": {"this_calculation": ["VASP, vdW-DF2 single point, 2 runs (12 atoms): 44 s (160 k-points) and 70 s (48 k-points, spin-polarised, light settings) on 16 vCPUs.", "The learned potential PET-OMat, finite-difference Hessian to precondition DFT's relaxation (12 atoms): 11 s on 4 vCPUs (AMD EPYC).", "VASP, vdW-DF2 relaxation (12 atoms, 48 k-points, 4 steps): 82 s on 16 vCPUs (AMD EPYC).", "VASP, vdW-DF2 single point with band energies (12 atoms, 96 k-points, bands at 104 k-points): 65 s on 16 vCPUs (Intel Xeon).", "Together these used 70 vCPU-minutes."]}}